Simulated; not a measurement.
{"formula": "SrAsO3", "space_group": "P1", "property": "lattice thermal conductivity", "of": {"temperature_K": 600}, "method": {"name": "the phonons' Boltzmann equation with three-phonon, four-phonon and isotope scattering, and wave-like tunnelling between branches, on forces from r²SCAN", "program": "The DFT code, phono3py 4.13 and FourPhonon 1.3, with our own scripts for the force constants", "known_error": "In our tests near 300 K, some in PBEsol, crystals that were too anharmonic for this method or had imaginary modes came out at 0.3 to 4 times the measured value."}, "notes": ["The crystal is taken as perfectly ordered, and any mixing of its elements on one kind of site, as in a solid solution, would usually lower the conductivity, and greatly if their masses differ widely.", "An element's sites are numbered in the order in which the structure lists them.", "Wavevectors q are in the reciprocal axes of the conventional cell.", "The remaining notes are on the crystal's structure and ground state.", "The gap in r²SCAN is typically 20 to 30% too narrow, by our tests."], "caution": "Some of these results are doubtful; see the notes after them.", "values": {"conductivity_W_per_m_K": null}, "structure": {"cell": {"a": 4.743, "b": 5.634, "c": 6.887, "alpha": 106.59, "beta": 106.83, "gamma": 90.72}, "sites": [["Sr", "1a", 0, 0, 0], ["Sr", "1a", -0.1664, 0.3217, 0.5429], ["As", "1a", 0.3063, 0.8351, 0.5281], ["As", "1a", 0.469, 0.4865, 0.0975], ["O", "1a", 0.0909, 0.9819, 0.369], ["O", "1a", 0.142, 0.7362, 0.6798], ["O", "1a", 0.107, 0.4039, 0.9397], ["O", "1a", 0.3961, 0.5596, 0.3771], ["O", "1a", 0.6155, 0.0241, 0.6734], ["O", "1a", 0.5835, 0.2078, 0.1355]], "relaxed_in": "r²SCAN", "starting_structure": "a calculated one from the Open Quantum Materials Database"}, "ground_state": {"method": "r²SCAN", "program": "dft", "energy_above_hull_meV_per_atom": 68, "magnetic_order": "none"}, "notes_on_the_results": {"notes": ["The conductivity isn't settled, since at 600 K the calculated widths of its phonons are on average 16.0% of their frequencies, counting none as over 100%, and we trust this perturbation theory only up to 8%. Without four-phonon scattering, whose calculated rates are unsure once they are so high, the mean width would be 8.0%. The fitted force constants give no imaginary phonon.", "The solution itself came to 0.86 W/(m K), as a mean over directions. That and the figures below may be far off, and count as no values. In our tests, crystals that were too anharmonic mostly came out at 0.4 to 0.9 times their measured conductivities, but CuI at 4 times. The force constants were fitted to the forces in 296 randomly displaced supercells, with Born charges found by perturbation theory with r²SCAN.", "By direction, the solution came to 0.77 W/(m K) along a, 0.78 along b and 1.00 along c, and its principal values are 0.74, 0.80 and 1.04. The lowest lies 39° from a.", "The heat capacity is 2.28 MJ/(m³ K). In displacements as large as classical thermal motion's, the cubic forces are 22% of the harmonic ones. The strongest bonds set that figure, which says little of a loosely held atom. Over all the modes, most of which carry little heat, the phonons' widths are on average 16.0% of their frequencies, and would be 8.0% without four-phonon scattering. Four-phonon collisions make 37% of the scattering of those that carry the heat.", "Half of the heat is carried by phonons below 39 cm⁻¹, and nine tenths below 234, in a spectrum that reaches 895 and whose widest gap runs from 494 to 693. Half is carried by free paths of over 3.9 nm, in modes that hold 0.60% of the heat capacity. Half is carried by phonons that are faster than 2.3 km/s, and half by those that live longer than 1.6 ps. These medians follow whichever modes still carry the heat, so more scattering can raise them.", "By frequency, in steps of 50 cm⁻¹ from zero, the shares of the heat are 60, 19, 6, 3, 1, 1, 2 and 2%, with 5% above 400. By branch, counted from the lowest at each wavevector, the first 6 carry 22, 29, 23, 3, 2 and 2%, and the other 24 together 19%.", "These are the 8 modes with the largest shares of the heat on this mesh of 891 wavevectors, each with its number of equivalent wavevectors, its frequency, speed and lifetime, and their joint share: branch 3 at q = (0, 0, 1/9), ×2, 33 cm⁻¹, 5.6 km/s, 5.5 ps, 4.2%; branch 3 at q = (1/11, 0, 0), ×2, 28 cm⁻¹, 4.4 km/s, 4.3 ps, 2.5%; branch 2 at q = (0, 0, 1/9), ×2, 16 cm⁻¹, 3.0 km/s, 11 ps, 2.4%; branch 2 at q = (0, 1/9, 0), ×2, 20 cm⁻¹, 3.2 km/s, 7.7 ps, 2.4%; branch 1 at q = (0, 0, 1/9), ×2, 13 cm⁻¹, 2.2 km/s, 18 ps, 2.1%; branch 3 at q = (0, 1/9, −1/9), ×2, 37 cm⁻¹, 4.9 km/s, 3.0 ps, 2.0%; branch 3 at q = (1/11, 0, −1/9), ×2, 33 cm⁻¹, 4.5 km/s, 3.2 ps, 1.8%; branch 2 at q = (0, 1/9, −1/9), ×2, 20 cm⁻¹, 2.6 km/s, 7.6 ps, 1.5%. The modes nearest Γ also stand for the longer waves that the mesh misses, so their shares, and those of the lowest frequencies, depend on the mesh. The four-phonon rates are sampled at random, so the lifetime and share of a mode that is scattered mostly that way can be far off.", "It would be 33% higher without four-phonon scattering, the same with one isotope of each element, and the same by relaxation times, which treat every collision as resisting the flow. Tunnelling between modes gives 59% of it, or 0.51 W/(m K), which is left out of the shares of the heat above. Our own correction for the longest sound waves, which phono3py's mesh samples poorly, gives 6% of the conductivity. In grains of 100 nm, whose walls scatter every phonon, it is 0.83 W/(m K), or 97% as much. That includes 0.51 W/(m K) of tunnelling, which was calculated again with the walls' scattering added to the modes' widths. Of the heat in those grains, tunnelling aside, half is carried below 42 cm⁻¹ and nine tenths below 284, and the lowest three branches carry 71%. With tunnelling, the conductivity within such a grain is 0.75 W/(m K) along a, 0.75 along b and 0.96 along c. Tunnelling isn't calculated again for the mean values without four-phonon scattering and with one isotope of each element, but is held at 0.51 W/(m K).", "By the fitted force constants, the lowest optical mode at Γ is 67 cm⁻¹, with 72% of its kinetic energy on Sr (49% on Sr2 and 22% on Sr1) and 21% on O; and the lowest mode of the waves that double the cell, at q = (1/2, 1/2, 0), is 30 cm⁻¹, with 59% of its kinetic energy on Sr (52% on Sr2), 28% on O (11% on O2) and 13% on As. Under 40 cm⁻¹ the fit can be off by tens of cm⁻¹, and can hide a weak instability. A mode can be low because its atoms are heavy, so these shares needn't show which atom is held most loosely.", "At 600 K its phonons are strongly damped. Heat then also shifts their frequencies, which is left out, and can change the value by a third or more.", "A separate calculation of its harmonic spectrum, by frozen waves, found no imaginary mode at its own wavevectors.", "The remaining notes are on the crystal's structure and ground state.", "The crystal's relaxation moved far from the starting structure."]}, "run_times": {"this_property": ["Drawing of randomly displaced supercells: 3 s on 4 vCPUs (AMD EPYC).", "r²SCAN single point, 276 runs: from 13 s (40 atoms, 4 k-points) to 40 s (50 atoms, 6 k-points) on 4 vCPUs (Intel Xeon), summing to 1.9 h.", "r²SCAN single point, 24 runs (50 atoms): from 7 s to 18 s (both of those: 2×2×2 k-mesh) on 16 vCPUs (Intel Xeon), summing to 4.7 min.", "r²SCAN DFPT permittivity and Born charges with their ground state (10 atoms, 60 k-points, further k-points of its own for the field's response): 17 s on 16 vCPUs (Intel Xeon).", "phono3py and FourPhonon, phonon Boltzmann transport with three-phonon scattering and randomly sampled four-phonon processes, after a fit of force constants to given forces (10 atoms, 891 three-phonon q-points): 16 min on 16 vCPUs (AMD EPYC).", "Together these used 13 vCPU-hours."]}}